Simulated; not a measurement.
{"formula": "CaPd", "space_group": "Pm-3m", "property": "optical response and colour of a metal", "method": {"name": "r²SCAN", "program": "dft", "known_error": "In our tests on 21 metals, its reflectance near 633 nm missed the measured one by 4 percentage points in the median, but by 19 to 28 in copper, TiN and AuAl₂, and in an earlier test by 38 in VN."}, "notes": ["The spectrum is that of independent particles, without local fields or spin–orbit coupling. The free electrons' damping isn't calculated, but taken as 0.1 eV. The transitions between bands are smeared by 0.1 eV, and their lifetimes, which would smooth peaks and dips, are left out.", "A reflectance is a flat surface's at normal incidence, and the colour is that of its mirror reflection in daylight. They and ε are means over polarisations. The film is free-standing and has that mean ε, and the sunlight is AM1.5G. The sphere is far smaller than the wavelength, and a value for a range is a mean over photon energy.", "The lowest plasmon is taken as the first energy at which ε₁ rises through zero with an ε₂ under 2, or under 5 if that zero is sharp. The strongest peak of energy loss can lie far higher. Over 8 eV ε₁ often grazes zero, so the plasmon can be many eV wide, and another zero could have counted. Its energy hasn't been tested against measurement.", "The remaining notes are on the crystal's structure and ground state.", "A real form can lie above another if it is made at high pressure or temperature. DFT can also misrank two forms, as r²SCAN puts rutile above anatase, and hcp Co above bcc."], "structure": {"cell": {"a": 3.504}, "sites": [["Ca", "1a", 0, 0, 0], ["Pd", "1b", 0.5, 0.5, 0.5]], "relaxed_in": "r²SCAN", "starting_structure": "a calculated one from the Materials Project"}, "values": {"unscreened_plasma_energy_of_free_electrons_eV": 4.81, "lowest_plasmon_eV": 9.72, "interband_onset_eV": null, "reflectance_percent": {"450 nm": 47, "550 nm": 67, "633 nm": 75, "650 nm": 76}, "permittivity_at_633_nm": {"ε1": -11, "ε2": 7.4}, "interband_ε2": {"0.5 eV": 29, "0.75 eV": 44, "1 eV": 64, "1.25 eV": 31, "1.5 eV": 14, "2 eV": 6.7, "3 eV": 5.4, "5 eV": 3.3}, "plasmonic_quality_−ε1/ε2_at_633_nm": 1.5, "colour_CIELAB": {"L*": 85, "a*": 1, "b*": 18, "C*": 18}, "sunlight_absorbed_by_an_opaque_piece_percent": 31, "daylight_through_a_10_nm_film_percent": 50, "absorption_of_a_small_sphere_in_water_um2_per_um3": {"400 to 700 nm": 39, "700 to 1350 nm": 3.6}, "mean_interband_ε2_from_800_to_2500_nm": 39}, "ground_state": {"method": "r²SCAN", "program": "dft", "energy_above_hull_meV_per_atom": 11, "magnetic_order": "none"}, "notes_on_the_results": {"notes": ["The mean ε₁ first rises through zero at 0.77 eV, but with an ε₂ of 51 that is too damped to count as a plasmon. The lowest zero that is sharp, or has little loss, is the plasmon at 9.72 eV.", "Up to 8 eV, the mean ε₂ of the transitions between bands has local peaks of 65 at 1.0 eV, 5.2 at 5.3 eV and 5.9 at 6.2 eV. It is already over 1 at 0.3 eV, the lowest energy that is looked at, so no onset is given. A clear window, in which it stays under 1 just above the plasmon, is looked for only where the plasmon lies under 5 eV.", "Between 0.5 and 5 eV, a small sphere of it in water absorbs with its most prominent peak at 3.28 eV, where its cross-section for each volume is 77 μm² per μm³ and ε is −2.1 + 4.0i. The sphere's plasmon needs ε₁ near −3.5 and a small ε₂.", "The remaining notes are on the crystal's structure and ground state.", "The crystal lies 11 meV per atom above another structure of this formula, one built by analogy with a form of EuPd, in space group Cmcm."]}, "run_times": {"this_property": ["r²SCAN single point with independent-particle optics (2 atoms, 1,372 k-points, 24 empty bands): 15 s on 4 vCPUs (AMD EPYC)."]}}